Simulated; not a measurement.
{"formula": "RbNaMoS4", "space_group": "P2_1/m", "property": "spin–orbit splittings at the band edges", "method": {"name": "r²SCAN with spin–orbit coupling", "program": "dft", "known_error": "In our tests on 11 semiconductors with no atom heavier than tellurium, r²SCAN's split-off energies were typically 5% under the measured ones (in Carrier and Wei, arXiv:cond-mat/0403409), while its gaps are usually too narrow, and its spin splittings have had only one test against measurement (Sakano et al., arXiv:1205.3005)."}, "notes": ["The bands, and so the gap, were made self-consistent with spin–orbit coupling, with no atom moved.", "The crystal has an inversion, which with time reversal keeps every level twofold, so no band's spins are split.", "Coordinates of k are in the reciprocal axes of the conventional cell.", "The remaining notes are on the crystal's structure and ground state.", "The gap in r²SCAN+rVV10 is typically 20 to 30% too narrow, by our tests."], "structure": {"cell": {"a": 6.498, "b": 6.86, "c": 9.016, "beta": 108.7}, "sites": [["Rb", "2e", 0.2168, 0.25, 0.4264], ["Na", "2e", 0.2723, 0.25, 0.9556], ["Mo", "2e", 0.7016, 0.25, 0.8155], ["S", "2e", 0.8983, 0.25, 0.0609], ["S", "2e", 0.9021, 0.25, 0.6597], ["S", "4f", 0.5132, 0.0045, 0.2311]], "relaxed_in": "r²SCAN+rVV10", "starting_structure": "a calculated one from the Alexandria database"}, "values": {"r²SCAN_gap_without_the_coupling_eV": 1.59, "r²SCAN_gap_with_the_coupling_eV": 1.59, "valence_top_at": "near k = (0.38, 0, −0.33)", "conduction_bottom_at": "Γ", "valence_spin_splitting_meV": 0, "valence_spin_splitting_coefficient_α_eV_Å": 0, "conduction_spin_splitting_meV": 0, "conduction_spin_splitting_coefficient_α_eV_Å": 0}, "ground_state": {"method": "r²SCAN+rVV10", "program": "dft", "energy_above_hull_meV_per_atom": 33, "magnetic_order": "none"}, "notes_on_the_results": {"notes": ["Without the coupling, neither edge is a threefold level that lies clear of the other bands, so no split-off energy is given."]}, "run_times": {"this_property": ["r²SCAN single point, 2 runs (14 atoms): 14 s (24 k-points) and 30 s (96 k-points) on 4 vCPUs (Intel Xeon).", "r²SCAN single point with band energies (14 atoms, 24 k-points, bands at 84 k-points): 13 s on 16 vCPUs (Intel Xeon).", "r²SCAN single point with band energies (14 atoms, 24 k-points, bands at 30 k-points): 24 s on 4 vCPUs (Intel Xeon).", "r²SCAN+SOC single point with band energies (14 atoms, 24 k-points, with a search for the band edges over many further k-points): 14 s on 16 vCPUs (Intel Xeon).", "Together these used 12 vCPU-minutes."]}}